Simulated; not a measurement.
{"compound": "Zn(C9H16NO2)2", "formula": "C18H32N2O4Zn", "g_per_mol": 405.8, "ligands_with_charges_guessed_from_their_bond_lengths": {"C9H16NO2": "CCOC([O-])=CC(C)=NC(C)C, bound by 1 N and 1 O"}, "crystal": "The start is a measured structure (at 103 K, Matthews et al., 2006, doi:10.1039/b603308c; COD 7007304). As it's used here, it's in P2_1/c and is made of molecules, with 4 C18H32N2O4Zn in a primitive cell.", "method": "Plane-wave PAW DFT in VASP 6.6.1, at 520 eV, without spin–orbit coupling. rev-vdW-DF2 relaxed the crystal, with its cell and in its starting symmetry unless a mode at Γ proved clearly unstable, and the free molecule. r²SCAN-D4, r²SCAN+rVV10 and, in all but the dearest crystals, PBE0-D4 are single points on those structures. The compound is taken to stay this crystal and to evaporate whole: melting, other crystal forms, the loss of a ligand and decomposition weren't calculated, so a value doesn't show that it can be sublimed. Each molecule is in a cube that keeps it over 9 Å from its images, with a dipole correction. The crystal's k-mesh is 2×2×1 for its energies, in a primitive cell of 7.6×14.0×19.4 Å, and repeats over at least 10.5 Å for its relaxation. PBE0's exact exchange is cut off at 7 Å in both phases. No larger or smaller molecule was tried in the vapour. Its vibrations weren't calculated, so it has no vapour pressure, and the crystal's stability is untested.", "known_errors": ["In a check against measurements, rev-vdW-DF2 met our marks for enthalpies and temperatures, but missed our mark for changes between like compounds. They're mostly halides, carbonyls, cyclopentadienyls and β-diketonates, with no amide or alkoxide. Some vibrations, single points and gases' shapes were redone after its first scores.", "On 69 measured crystals the enthalpy's mean error was 13% in rev-vdW-DF2, 13% in r²SCAN-D4, 19% in r²SCAN+rVV10 and 11% in PBE0-D4, with biases of +8%, +3%, +17% and +3%. Part of that is the measurements', as two of one compound differ by 13% on average, in the 39 that have several. In rev-vdW-DF2 the change between 92 like pairs was off by 14 kJ/mol (81% of its mean size), with the right sign in 40 of the 53 changes of 10 kJ/mol or more.", "On 29, the kelvins at which a measured pressure is reached were off by 8%, 12%, 8% and 12%, in that order of methods, and the pressures by a mean 1.0, 1.6, 1.0 and 1.7 powers of ten. For the 16 metal-organics, hypothetical packings included, log10 of the calculated pressure over the measured one averaged +1.2, +1.9, +0.1 and +2.4, and 9 M(acac)3's entropies of sublimation were 12 to 20% too high, which r²SCAN+rVV10's high enthalpies offset.", "Hypothetical packings were off by 24% in 25 enthalpies and 15% in 6 temperatures, in rev-vdW-DF2. The worst temperature, ZrBr4's, was off by -44%.", "A second DFT program, our DFT code, repeated 44 early crystals' static energies on the same structures. It differed by a mean 1.5% in r²SCAN+rVV10, but was always lower in rev-vdW-DF2: by 4 to 7% for compounds with carbon, and by up to 18% for halides.", "In small crystals, 680 eV (six tested) or finer grids (five) moved the static energies by 0.6% at most. Another 3 Å on the least vacuum and the mesh's least repeat (eleven) moved them by up to 0.3%, or 2% in SbI3. A larger cell for the vibrations moved six crystals' entropies by up to 1.6%, and their lowest optical modes by up to 7%, but in 39 whose first cell had forces of over 0.04 eV/Å it moved the entropy by up to 6%, and in 17 of those a low mode by 10 to 58%. ", "For a random 30 early molecules of over 35 atoms, a longer search of the gas's shapes, from another seed, gained at most 0.6 kJ/mol (0.3% of the static energy). "], "spin": {"net_unpaired_electrons": "0", "about": "No other spin of the crystal's own molecule was calculated."}, "sublimation": [{"change": "Zn(C9H16NO2)2, crystal → Zn(C9H16NO2)2, gas", "static_energy_kJ_per_mol": {"rev-vdW-DF2": 142.4, "r²SCAN-D4": 128.5, "r²SCAN+rVV10": 147.0, "PBE0-D4": 122.2, "range": "24.8 kJ/mol, 18% of their mean size"}, "enthalpy_at_298_K_kJ_per_mol_guessed_as_2RT_less": {"rev-vdW-DF2": 137.4, "r²SCAN-D4": 123.5, "r²SCAN+rVV10": 142.0, "PBE0-D4": 117.2, "range": "24.8 kJ/mol, 19% of their mean size"}}], "parts_of_the_first_static_energy_kJ_per_mol": {"parting_the_rigid_molecules_in_rev-vdW-DF2": 149.0, "their_relaxing_in_the_gas_in_rev-vdW-DF2": -6.6, "the_D4_term_of_r²SCAN-D4": 82.6, "the_D4_term_of_PBE0-D4": 134.2}, "in_rev-vdW-DF2": {"mean_bonds_Å": {"measured": {"Zn–O": 1.951, "Zn–N": 1.948}, "relaxed_crystal": {"Zn–O": 1.998, "Zn–N": 1.96}, "gas": {"Zn–O": 1.991, "Zn–N": 1.966}}, "crystal": {"density_g_per_cm3": 1.3, "short_contacts_between_molecules_Å": {"O···H": 2.33, "C···H": 2.6, "H···H": 2.22, "Zn···C": 3.82}, "space_group": "P2_1/c", "hall_symbol": "-P 2ybc", "cell_Å_and_degrees": [7.631, 14.023, 20.659, 90.0, 110.237, 90.0], "fractional_sites": "Zn 0.6731 0.9773 0.7957; O 0.2679 0.9970 0.6031; O 0.8429 0.7649 0.9421; O 0.4756 0.9459 0.7049; O 0.6842 0.8748 0.8636; N 0.5552 0.0935 0.8142; N 0.9207 0.9581 0.7891; C 0.3692 0.0130 0.6715; C 0.8378 0.8307 0.8926; C 0.3388 0.1023 0.6961; C 0.0064 0.8392 0.8800; C 0.4174 0.1366 0.7648; C 0.0420 0.8962 0.8293; C 0.3338 0.2280 0.7799; C 0.2310 0.8818 0.8222; C 0.2103 0.9059 0.4992; C 0.7193 0.6889 0.0200; C 0.8413 0.1233 0.9137; C 0.5401 0.0821 0.9318; C 0.8725 0.1061 0.7198; C 0.9004 0.9472 0.6676; C 0.2777 0.9017 0.5772; C 0.6714 0.7506 0.9563; C 0.6283 0.1327 0.8847; C 0.9640 0.0076 0.7336; H 0.2327 0.1464 0.6594; H 0.1190 0.7927 0.9107; H 0.2864 0.2192 0.8243; H 0.2132 0.2497 0.7352; H 0.4359 0.2869 0.7923; H 0.2188 0.8566 0.7703; H 0.3139 0.8293 0.8597; H 0.3114 0.9487 0.8307; H 0.2124 0.8336 0.4787; H 0.3018 0.9518 0.4814; H 0.0658 0.9322 0.4773; H 0.5923 0.6747 0.0322; H 0.8215 0.7245 0.0647; H 0.7775 0.6201 0.0116; H 0.8850 0.0477 0.9194; H 0.8980 0.1568 0.9649; H 0.9051 0.1581 0.8794; H 0.3871 0.0914 0.9132; H 0.5985 0.1105 0.9848; H 0.5706 0.0051 0.9338; H 0.9171 0.1505 0.7668; H 0.7185 0.1014 0.7010; H 0.9129 0.1432 0.6801; H 0.9629 0.8754 0.6771; H 0.9416 0.9814 0.6271; H 0.7472 0.9389 0.6489; H 0.1898 0.8540 0.5957; H 0.4227 0.8760 0.5988; H 0.5685 0.7159 0.9110; H 0.6155 0.8205 0.9638; H 0.5947 0.2093 0.8833; H 0.1159 0.0185 0.7492"}, "gas": {"Zn(C9H16NO2)2": {"search": "The learned potential OrbMol-v2 relaxed 40 shaken starts, with any groups turned, and no other isomer tried. DFT relaxed the shape that it has in the crystal's start, and the potential's lowest. They ended within 0.3 kJ/mol.", "ligand_atoms_at_bonding_distance": "Zn has 2 N and 2 O", "dipole_D": 1.1, "structure_Å": "Zn -0.008 -0.174 0.016; O -1.561 1.239 -3.529; O 1.695 1.732 3.249; O -0.968 0.874 -1.378; O 1.053 1.027 1.199; N 1.177 -1.199 -1.171; N -1.269 -0.850 1.364; C -0.811 0.567 -2.607; C 0.880 0.970 2.462; C 0.054 -0.388 -3.167; C -0.062 0.216 3.183; C 1.018 -1.171 -2.493; C -1.096 -0.590 2.659; C 1.897 -2.024 -3.387; C -2.040 -1.181 3.689; C -3.171 2.854 -4.216; C 3.446 3.298 3.636; C 1.896 -2.520 0.783; C 3.503 -0.975 -0.400; C -2.119 -2.443 -0.315; C -3.572 -0.568 0.546; C -2.477 2.239 -3.020; C 2.691 2.534 2.570; C 2.306 -1.922 -0.565; C -2.462 -1.571 0.894; H 0.005 -0.476 -4.250; H -0.012 0.328 4.264; H 2.962 -1.775 -3.265; H 1.630 -1.877 -4.439; H 1.783 -3.095 -3.150; H -3.080 -0.865 3.514; H -1.753 -0.864 4.698; H -2.024 -2.282 3.657; H -3.882 3.622 -3.878; H -3.726 2.093 -4.783; H -2.443 3.327 -4.891; H 4.220 3.924 3.166; H 3.936 2.610 4.339; H 2.769 3.952 4.204; H 1.624 -1.734 1.507; H 2.733 -3.092 1.212; H 1.036 -3.196 0.671; H 3.818 -0.560 -1.370; H 4.360 -1.502 0.048; H 3.223 -0.133 0.253; H -1.320 -3.161 -0.072; H -1.784 -1.834 -1.171; H -3.007 -3.009 -0.636; H -3.841 0.046 1.418; H -4.477 -1.092 0.197; H -3.224 0.108 -0.251; H -1.910 2.985 -2.441; H -3.192 1.756 -2.334; H 2.188 3.207 1.857; H 3.355 1.871 1.991; H 2.608 -2.760 -1.216; H -2.832 -2.242 1.688"}}}, "run_times": ["r²SCAN single point on a molecule, to choose its spin, in VASP (57 atoms): 87 s on 16 vCPUs (AMD EPYC).", "rev-vdW-DF2 relaxation of a crystal and its cell in VASP (228 atoms): 1,651 s on 32 vCPUs (AMD EPYC).", "single points on a crystal, up to r²SCAN+rVV10, in VASP (228 atoms): 607 s on 32 vCPUs (AMD EPYC).", "single points on a crystal, up to PBE0, in VASP (228 atoms): 6,584 s on 32 vCPUs (Intel Xeon).", "rev-vdW-DF2 single point on a molecule in its crystal's shape, in VASP (57 atoms): 332 s on 16 vCPUs (AMD EPYC).", "a search of a molecule's shapes, with the learned potential OrbMol-v2 (57 atoms): 178 s on 8 vCPUs (AMD EPYC).", "rev-vdW-DF2 relaxation of a molecule in VASP, 2 runs (57 atoms): 836 to 1,241 s each on 16 vCPUs (AMD EPYC).", "single points on a molecule, up to r²SCAN+rVV10, in VASP (57 atoms): 917 s on 16 vCPUs (AMD EPYC).", "single points on a molecule, up to PBE0, in VASP (57 atoms): 899 s on 16 vCPUs (AMD EPYC)."]}